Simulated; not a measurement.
{"formula": "Mg2Rh4Zn2B", "space_group": "I4/mmm", "property": "optical response and colour of a metal", "method": {"name": "r²SCAN", "program": "dft", "known_error": "In our tests on 21 metals, its reflectance near 633 nm missed the measured one by 4 percentage points in the median, but by 19 to 28 in copper, TiN and AuAl₂, and in an earlier test by 38 in VN."}, "notes": ["The spectrum is that of independent particles, without local fields or spin–orbit coupling. The free electrons' damping isn't calculated, but taken as 0.1 eV. The transitions between bands are smeared by 0.1 eV, and their lifetimes, which would smooth peaks and dips, are left out.", "A reflectance is a flat surface's at normal incidence, and the colour is that of its mirror reflection in daylight. They and ε are means over polarisations. The film is free-standing and has that mean ε, and the sunlight is AM1.5G. The sphere is far smaller than the wavelength, and a value for a range is a mean over photon energy. The dip is the lowest clear local minimum from 390 to 750 nm, and its place is only rough.", "The lowest plasmon is taken as the first energy at which ε₁ rises through zero with an ε₂ under 2, or under 5 if that zero is sharp. The strongest peak of energy loss can lie far higher. Over 8 eV ε₁ often grazes zero, so the plasmon can be many eV wide, and another zero could have counted. Its energy hasn't been tested against measurement."], "values": {"unscreened_plasma_energy_of_free_electrons_eV": 4.45, "polarisation_of_plasmon_and_onset": "none, as they are those of the mean ε", "lowest_plasmon_eV": 16.27, "interband_onset_eV": null, "reflectance_percent": {"450 nm": 46, "550 nm": 46, "633 nm": 55, "650 nm": 57}, "permittivity_at_633_nm": {"ε1": -5.0, "ε2": 12}, "dip_in_reflectance": {"wavelength_nm": 510, "reflectance_percent": 44}, "interband_ε2": {"0.5 eV": 92, "0.75 eV": 47, "1 eV": 37, "1.25 eV": 26, "1.5 eV": 19, "2 eV": 11, "3 eV": 13, "5 eV": 6.1}, "plasmonic_quality_−ε1/ε2_at_633_nm": 0.42, "colour_CIELAB": {"L*": 75, "a*": 6, "b*": 3, "C*": 7}, "sunlight_absorbed_by_an_opaque_piece_percent": 39, "daylight_through_a_10_nm_film_percent": 38, "width_of_hyperbolic_range_eV": 0.0, "absorption_of_a_small_sphere_in_water_um2_per_um3": {"400 to 700 nm": 20, "700 to 1350 nm": 5.6}, "mean_interband_ε2_from_800_to_2500_nm": 39}, "structure": {"cell": {"a": 5.764, "c": 7.385}, "sites": [["Mg", "4d", 0, 0.5, 0.25], ["Rh", "8h", 0.2493, 0.2493, 0], ["Zn", "4e", 0, 0, 0.2845], ["B", "2a", 0, 0, 0]], "relaxed_in": "r²SCAN", "starting_structure": "a calculated one from the Alexandria database"}, "ground_state": {"method": "r²SCAN", "program": "dft", "energy_above_hull_meV_per_atom": 74, "magnetic_order": "none"}, "notes_on_the_results": {"notes": ["The free electrons' plasma energy is 4.45 eV (4.4 across c and 4.5 along c). The mean ε₁ first rises through zero at 2.35 eV, but with an ε₂ of 10 that is too damped to count as a plasmon. The lowest zero that is sharp, or has little loss, is the plasmon at 16.27 eV.", "Up to 8 eV, the mean ε₂ of the transitions between bands has a local peak of 13 at 2.9 eV. It is already over 1 at 0.3 eV, the lowest energy that is looked at, so no onset is given. A clear window, in which it stays under 1 just above the plasmon, is looked for only where the plasmon lies under 5 eV.", "At 633 nm, by axis, ε is −2.8 + 12i across c and −9.5 + 12i along c. Depending on the polarisation, it reflects 50% across c and 66% along c, a contrast of 15 points by the unrounded values.", "The absorption of a small sphere of it in water has no strong, clear peak between 0.5 and 5 eV, but rises to 67 μm² per μm³ by 5 eV. The sphere's plasmon needs ε₁ near −3.5 and a small ε₂.", "From 2.19 eV to 3.03 eV, ε₁ is negative for one polarisation and positive for another, and that is the widest of several such stretches. But to count as hyperbolic it has to be larger in size than ε₂ in both, and no such range is 0.05 eV wide. Within that stretch it comes nearest at 2.52 eV, where ε is 3.6 + 12i across c and −2.9 + 9.3i along c."]}, "run_times": {"this_property": ["r²SCAN single point with independent-particle optics (9 atoms, 8×8×8 k-mesh, 117 bands, k·p interpolation between the k-points): 85 s on 4 vCPUs (AMD EPYC)."]}}